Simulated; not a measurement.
{"material": "amorphous Ga₂O₃ on InP", "family": "amorphous insulators on silicon, germanium and other cubic channels", "design": {"channel": "InP", "host": "Ga", "guest": null, "share": 0.4, "nitrogen": 0}, "what": "one periodic stack of amorphous Ga₂O₃ and InP(001), with two interfaces", "formula": "Ga68In48O114P40", "method": "A stack is periodic, with two abrupt interfaces on InP(001), and has no native oxide, interlayer, hydrogen or fixed charge. Both of the channel's faces end in In. The insulator has just enough extra anions to take the electrons of the faces' cut bonds. The insulator was melted and quenched between the faces by the learned potential PET-MAD, with every mass set to 25 u, under restraints that keep the channel whole, its back bonds free of anions, the anions apart and the film unpolarised. Then r²SCAN relaxed it for up to about eight steps at one k-point, with the channel's inner planes held, and lined up the two sides by the potentials at their atoms. The insulator's edges are medians over 6 cells of the glass alone, which PET-MAD quenched and r²SCAN relaxed. They are from PBE0 with 1/ε∞ of exact exchange, in one snapshot of PET-MAD's zero-point and 300 K vibrations. The channel's edges are HSE06's at r²SCAN's lattice, with the valence edge raised as spin–orbit coupling raises r²SCAN's. The code is our DFT code, but for the channel's lattice and spin–orbit shift and the glass's ε∞, which are VASP's.", "check_against_measurements": {"summary": "This method failed its check, against internal photoemission from one group on 12 channels and photoemission from seven groups on silicon. Between channels, a change in the insulator's conduction edge over the channel's valence edge was 0.68 eV off (root mean square), where 0.5 was allowed and predicting no change gives 0.70. A change of insulator was 0.69 eV off for electrons, against 0.64, and 0.87 for holes, against 0.92. Without silica, both were about twice as far off as predicting no change. Against internal photoemission, the conduction edges of insulators other than silica lay 0.5 eV too low on silicon, on average, and 0.5 eV too high on germanium. Barriers for holes were 0.7 eV too high on average, and Al₂O₃'s and HfO₂'s on silicon 0.9 to 2.3 eV too high. Nine of the alloy channels weren't compared, SiGe among them. The channel's gap, which the barrier for electrons subtracts, is unchecked, as are the density, the permittivity and the bonds.", "properties": {}}, "caveats": ["The potential feels no long-range field, and it sets where the ions near the interface end up, and so the interface's dipole. Melting eight pairs again in r²SCAN moved their mean barriers by up to 0.7 eV, and the standard errors leave that out.", "A stack has a gap if r²SCAN gives it over 0.3 eV at its one k-point. The others are averaged in, and the mean is unsound if they are the majority.", "By our own rule, a cell is partly crystallised if its cations' strongest Bragg peak is over half a perfect crystal's. Glassy ones have 0.15 to 0.4 of it, and some lie between.", "The hybrid's gaps of these glasses can miss those of real films by about 2 eV either way. Silica's is 9.9 eV against a measured 8.9 (Afanas'ev and Stesmans, 2000)."], "this_stack": {"electron_barrier_ev": 0.023, "hole_barrier_ev": 3.334, "r2scan_gap_at_one_k_point_ev": 0.964}, "mean_of_all_stacks": {"electron_barrier_ev": 0.389, "hole_barrier_ev": 2.968, "percent_with_a_gap": 100.0}, "partly_crystallised": false, "strongest_bragg_peak_of_the_cations": 0.186, "mean_atom_of_the_channel_faces": {"bonds_to_insulator_anions": 2.5, "bonds_to_insulator_cations": 0.375, "bonds_along_the_face": 0.0, "share_with_under_four_bonds": 0.0}, "largest_force_left_ev_angstrom": 0.082, "quench_ps": 14.1, "structure_from_learned_potential": {"lattice_angstrom": [[11.81, 0.0, 0.0], [0.0, 11.81, 0.0], [0.0, 0.0, 33.977]], "sites_fractional": [["In", 0.0386, 0.98, 0.4515], ["In", 0.2353, 0.2432, 0.4392], ["In", 0.0071, 0.488, 0.4352], ["In", 0.2419, 0.757, 0.4386], ["In", 0.505, 0.0062, 0.4404], ["In", 0.7599, 0.2506, 0.4234], ["In", 0.5046, 0.5056, 0.4313], ["In", 0.7382, 0.735, 0.4316], ["P", 0.1272, 0.3699, 0.3899], ["P", 0.3811, 0.1346, 0.3952], ["P", 0.1206, 0.8749, 0.391], ["P", 0.3721, 0.632, 0.393], ["P", 0.624, 0.3771, 0.3877], ["P", 0.8973, 0.1118, 0.3937], ["P", 0.6276, 0.8832, 0.3945], ["P", 0.8822, 0.623, 0.3925], ["In", 0.999, 0.2461, 0.3478], ["In", 0.2527, 0.0042, 0.351], ["In", 0.9996, 0.7515, 0.3478], ["In", 0.2525, 0.5024, 0.3491], ["In", 0.4983, 0.25, 0.3472], ["In", 0.7592, 0.0052, 0.3497], ["In", 0.4995, 0.7532, 0.3494], ["In", 0.7533, 0.5033, 0.3474], ["P", 0.125, 0.125, 0.3041], ["P", 0.375, 0.375, 0.3041], ["P", 0.125, 0.625, 0.3041], ["P", 0.375, 0.875, 0.3041], ["P", 0.625, 0.125, 0.3041], ["P", 0.875, 0.375, 0.3041], ["P", 0.625, 0.625, 0.3041], ["P", 0.875, 0.875, 0.3041], ["In", 0.0, 0.0, 0.2607], ["In", 0.25, 0.25, 0.2607], ["In", 0.0, 0.5, 0.2607], ["In", 0.25, 0.75, 0.2607], ["In", 0.5, 0.0, 0.2607], ["In", 0.75, 0.25, 0.2607], ["In", 0.5, 0.5, 0.2607], ["In", 0.75, 0.75, 0.2607], ["P", 0.125, 0.375, 0.2172], ["P", 0.375, 0.125, 0.2172], ["P", 0.125, 0.875, 0.2172], ["P", 0.375, 0.625, 0.2172], ["P", 0.625, 0.375, 0.2172], ["P", 0.875, 0.125, 0.2172], ["P", 0.625, 0.875, 0.2172], ["P", 0.875, 0.625, 0.2172], ["In", 0.0, 0.25, 0.1738], ["In", 0.25, 0.0, 0.1738], ["In", 0.0, 0.75, 0.1738], ["In", 0.25, 0.5, 0.1738], ["In", 0.5, 0.25, 0.1738], ["In", 0.75, 0.0, 0.1738], ["In", 0.5, 0.75, 0.1738], ["In", 0.75, 0.5, 0.1738], ["P", 0.125, 0.125, 0.1303], ["P", 0.375, 0.375, 0.1303], ["P", 0.125, 0.625, 0.1303], ["P", 0.375, 0.875, 0.1303], ["P", 0.625, 0.125, 0.1303], ["P", 0.875, 0.375, 0.1303], ["P", 0.625, 0.625, 0.1303], ["P", 0.875, 0.875, 0.1303], ["In", 0.9947, 0.0053, 0.0847], ["In", 0.2485, 0.2472, 0.0859], ["In", 0.0097, 0.4901, 0.085], ["In", 0.2548, 0.745, 0.0881], ["In", 0.5034, 0.996, 0.0881], ["In", 0.758, 0.2426, 0.0852], ["In", 0.5085, 0.4979, 0.0865], ["In", 0.7544, 0.7448, 0.0862], ["P", 0.1184, 0.3527, 0.0377], ["P", 0.3806, 0.122, 0.0453], ["P", 0.1471, 0.8939, 0.0495], ["P", 0.3803, 0.6213, 0.0444], ["P", 0.646, 0.3823, 0.0435], ["P", 0.8629, 0.1125, 0.0353], ["P", 0.6159, 0.8615, 0.0447], ["P", 0.8922, 0.6282, 0.0439], ["In", 0.9836, 0.2291, 0.9839], ["In", 0.257, 0.0132, 0.9953], ["In", 0.0453, 0.753, 0.0099], ["In", 0.2698, 0.4756, 0.0054], ["In", 0.5147, 0.2488, 0.0079], ["In", 0.7071, 0.9881, 0.9935], ["In", 0.4554, 0.7807, 0.9982], ["In", 0.7891, 0.4917, 0.997], ["Ga", 0.9198, 0.464, 0.9153], ["O", 0.4021, 0.8468, 0.89], ["Ga", 0.806, 0.8808, 0.5214], ["Ga", 0.2036, 0.3596, 0.5363], ["O", 0.0273, 0.5752, 0.9195], ["Ga", 0.3868, 0.1198, 0.6154], ["Ga", 0.5427, 0.8147, 0.9168], ["O", 0.0281, 0.5461, 0.8413], ["Ga", 0.6748, 0.6133, 0.5066], ["Ga", 0.739, 0.8101, 0.6897], ["Ga", 0.2157, 0.9113, 0.6357], ["O", 0.9469, 0.8369, 0.6384], ["O", 0.4325, 0.626, 0.8389], ["O", 0.0674, 0.725, 0.5391], ["O", 0.1793, 0.0881, 0.4635], ["O", 0.6801, 0.149, 0.6846], ["O", 0.346, 0.8192, 0.6445], ["Ga", 0.2856, 0.9853, 0.4859], ["Ga", 0.4705, 0.4613, 0.529], ["O", 0.3015, 0.6417, 0.7145], ["O", 0.4915, 0.6184, 0.6792], ["O", 0.5378, 0.614, 0.535], ["Ga", 0.8245, 0.9113, 0.7618], ["Ga", 0.6314, 0.343, 0.9094], ["Ga", 0.1785, 0.6794, 0.7445], ["Ga", 0.3074, 0.3508, 0.7863], ["Ga", 0.9522, 0.3541, 0.6688], ["Ga", 0.131, 0.8576, 0.7923], ["O", 0.5198, 0.6864, 0.9509], ["O", 0.1939, 0.3419, 0.4851], ["O", 0.6939, 0.9831, 0.7788], ["Ga", 0.9811, 0.5519, 0.7137], ["Ga", 0.0264, 0.0072, 0.9319], ["O", 0.3398, 0.2184, 0.762], ["O", 0.3698, 0.0807, 0.9473], ["O", 0.1817, 0.7216, 0.9025], ["O", 0.2674, 0.4877, 0.9413], ["O", 0.8814, 0.4981, 0.6722], ["O", 0.9376, 0.9711, 0.8874], ["O", 0.8523, 0.3104, 0.7157], ["Ga", 0.0016, 0.7665, 0.5881], ["Ga", 0.3504, 0.6719, 0.6632], ["O", 0.5083, 0.4581, 0.6192], ["O", 0.774, 0.8536, 0.846], ["O", 0.7881, 0.6178, 0.8143], ["O", 0.3212, 0.7391, 0.5393], ["Ga", 0.9331, 0.8807, 0.8445], ["O", 0.1396, 0.8493, 0.5931], ["O", 0.109, 0.0903, 0.9715], ["Ga", 0.8985, 0.9641, 0.608], ["Ga", 0.0457, 0.0946, 0.798], ["O", 0.1627, 0.8645, 0.4847], ["O", 0.7549, 0.3158, 0.8758], ["O", 0.7052, 0.7893, 0.7477], ["Ga", 0.1507, 0.0849, 0.5707], ["O", 0.3978, 0.274, 0.6263], ["O", 0.4852, 0.7398, 0.7581], ["O", 0.8799, 0.8558, 0.5675], ["O", 0.8024, 0.5336, 0.884], ["O", 0.8683, 0.8829, 0.7096], ["Ga", 0.7734, 0.6946, 0.8624], ["Ga", 0.0225, 0.8347, 0.6903], ["O", 0.7519, 0.7525, 0.497], ["O", 0.4008, 0.3529, 0.9788], ["O", 0.5111, 0.0223, 0.737], ["O", 0.8879, 0.9817, 0.4886], ["O", 0.6811, 0.1429, 0.4634], ["O", 0.7256, 0.6826, 0.6615], ["O", 0.9349, 0.9593, 0.7951], ["Ga", 0.5587, 0.4153, 0.7716], ["Ga", 0.7595, 0.9652, 0.8873], ["O", 0.8976, 0.3871, 0.5674], ["Ga", 0.4609, 0.739, 0.5585], ["Ga", 0.7262, 0.6356, 0.7632], ["O", 0.574, 0.2806, 0.7447], ["O", 0.3013, 0.8488, 0.9706], ["Ga", 0.4592, 0.6013, 0.7326], ["O", 0.5793, 0.3671, 0.5512], ["Ga", 0.4599, 0.9596, 0.8559], ["O", 0.7713, 0.2076, 0.778], ["Ga", 0.8635, 0.7802, 0.9407], ["O", 0.0413, 0.777, 0.83], ["O", 0.8728, 0.6081, 0.7476], ["O", 0.9863, 0.203, 0.8336], ["O", 0.7815, 0.654, 0.959], ["O", 0.3681, 0.0816, 0.8604], ["O", 0.3621, 0.8924, 0.4498], ["O", 0.4115, 0.4704, 0.7628], ["Ga", 0.5241, 0.0664, 0.9355], ["O", 0.6893, 0.2887, 0.6101], ["O", 0.4645, 0.0222, 0.6479], ["Ga", 0.6992, 0.1109, 0.8127], ["Ga", 0.7845, 0.1058, 0.5004], ["Ga", 0.4449, 0.2207, 0.8581], ["O", 0.903, 0.3929, 0.9643], ["O", 0.6161, 0.1338, 0.9735], ["Ga", 0.0913, 0.5999, 0.5087], ["Ga", 0.5849, 0.5898, 0.6347], ["O", 0.1395, 0.9262, 0.6799], ["O", 0.5877, 0.9718, 0.8895], ["Ga", 0.8701, 0.3897, 0.506], ["O", 0.4379, 0.4343, 0.4794], ["Ga", 0.1362, 0.5136, 0.6618], ["O", 0.3073, 0.2633, 0.8947], ["Ga", 0.2766, 0.1101, 0.9051], ["Ga", 0.7217, 0.4153, 0.573], ["O", 0.6162, 0.5419, 0.7451], ["Ga", 0.7741, 0.4403, 0.8404], ["O", 0.6233, 0.4437, 0.8212], ["Ga", 0.4816, 0.4868, 0.8467], ["O", 0.5057, 0.8924, 0.573], ["Ga", 0.3589, 0.429, 0.6143], ["O", 0.5436, 0.1411, 0.8158], ["Ga", 0.5366, 0.2905, 0.5962], ["O", 0.0767, 0.8018, 0.7436], ["Ga", 0.7169, 0.2406, 0.7271], ["Ga", 0.8319, 0.5979, 0.6358], ["O", 0.6404, 0.7059, 0.8907], ["O", 0.0802, 0.5664, 0.7596], ["O", 0.2503, 0.7503, 0.7895], ["Ga", 0.7659, 0.1763, 0.6368], ["Ga", 0.2649, 0.8492, 0.9174], ["O", 0.068, 0.4175, 0.6262], ["O", 0.9823, 0.3488, 0.8862], ["O", 0.7645, 0.9064, 0.9389], ["O", 0.0691, 0.4182, 0.7005], ["Ga", 0.0112, 0.4872, 0.5829], ["Ga", 0.892, 0.2069, 0.8796], ["O", 0.7493, 0.485, 0.5234], ["Ga", 0.6467, 0.6046, 0.934], ["Ga", 0.5659, 0.885, 0.7656], ["Ga", 0.9551, 0.2293, 0.5748], ["O", 0.1798, 0.9832, 0.9071], ["O", 0.4962, 0.4348, 0.8978], ["O", 0.2768, 0.5426, 0.6396], ["Ga", 0.9569, 0.5716, 0.7943], ["Ga", 0.5402, 0.0212, 0.5423], ["O", 0.9472, 0.6217, 0.6], ["O", 0.1193, 0.2415, 0.5628], ["O", 0.8617, 0.2224, 0.5266], ["O", 0.1567, 0.6287, 0.9913], ["Ga", 0.5718, 0.0339, 0.6867], ["O", 0.9899, 0.8529, 0.9607], ["O", 0.611, 0.8862, 0.6729], ["O", 0.1308, 0.4966, 0.5493], ["O", 0.5422, 0.2113, 0.9026], ["O", 0.4991, 0.1388, 0.577], ["O", 0.7731, 0.1002, 0.8598], ["O", 0.7699, 0.0321, 0.6216], ["O", 0.9003, 0.407, 0.8027], ["O", 0.9326, 0.1486, 0.9296], ["O", 0.159, 0.9983, 0.8085], ["Ga", 0.1681, 0.6041, 0.9392], ["O", 0.2449, 0.0604, 0.6152], ["Ga", 0.0479, 0.6718, 0.8737], ["O", 0.6966, 0.9996, 0.5303], ["O", 0.5111, 0.7114, 0.6107], ["O", 0.4764, 0.8791, 0.8114], ["Ga", 0.1943, 0.8283, 0.5397], ["O", 0.8716, 0.3569, 0.4534], ["O", 0.4214, 0.3489, 0.8269], ["Ga", 0.0483, 0.3718, 0.8377], ["O", 0.5394, 0.9156, 0.9604], ["O", 0.173, 0.367, 0.8089], ["O", 0.0218, 0.179, 0.7549], ["O", 0.6657, 0.4531, 0.9479], ["Ga", 0.9143, 0.2771, 0.7677], ["Ga", 0.4761, 0.158, 0.7654], ["O", 0.9101, 0.2415, 0.6329], ["O", 0.1433, 0.6161, 0.459], ["O", 0.7144, 0.5382, 0.6066], ["Ga", 0.3675, 0.3756, 0.9267], ["Ga", 0.498, 0.8669, 0.6292], ["O", 0.2357, 0.9926, 0.5394], ["O", 0.4495, 0.0374, 0.4985], ["O", 0.9068, 0.7404, 0.8892], ["O", 0.9961, 0.0716, 0.5838], ["O", 0.3418, 0.4104, 0.5599], ["O", 0.0726, 0.6514, 0.6822], ["Ga", 0.3993, 0.7365, 0.8049], ["O", 0.9671, 0.5126, 0.4948], ["O", 0.6363, 0.6059, 0.4545]]}, "structure_after_r2scan": {"lattice_angstrom": [[11.81, 0.0, 0.0], [0.0, 11.81, 0.0], [0.0, 0.0, 33.977]], "sites_fractional": [["In", 0.0297, 0.9851, 0.4491], ["In", 0.2317, 0.2447, 0.4391], ["In", 0.0053, 0.4851, 0.4364], ["In", 0.2326, 0.7549, 0.4387], ["In", 0.4925, 0.9985, 0.4387], ["In", 0.7582, 0.2515, 0.424], ["In", 0.5011, 0.5038, 0.4299], ["In", 0.7348, 0.7325, 0.4312], ["P", 0.1259, 0.3707, 0.3899], ["P", 0.377, 0.1348, 0.3951], ["P", 0.1161, 0.8741, 0.3907], ["P", 0.3683, 0.6323, 0.3932], ["P", 0.6231, 0.3763, 0.3876], ["P", 0.895, 0.1124, 0.3943], ["P", 0.6251, 0.8818, 0.3945], ["P", 0.8812, 0.6215, 0.3933], ["In", 0.9987, 0.2459, 0.3478], ["In", 0.2505, 0.0027, 0.3508], ["In", 0.9974, 0.7491, 0.3475], ["In", 0.2518, 0.5018, 0.3486], ["In", 0.4975, 0.2485, 0.347], ["In", 0.7578, 0.004, 0.3497], ["In", 0.4981, 0.7511, 0.3492], ["In", 0.7529, 0.5029, 0.3474], ["P", 0.125, 0.125, 0.3041], ["P", 0.375, 0.375, 0.3041], ["P", 0.125, 0.625, 0.3041], ["P", 0.375, 0.875, 0.3041], ["P", 0.625, 0.125, 0.3041], ["P", 0.875, 0.375, 0.3041], ["P", 0.625, 0.625, 0.3041], ["P", 0.875, 0.875, 0.3041], ["In", 0.0, 0.0, 0.2607], ["In", 0.25, 0.25, 0.2607], ["In", 0.0, 0.5, 0.2607], ["In", 0.25, 0.75, 0.2607], ["In", 0.5, 0.0, 0.2607], ["In", 0.75, 0.25, 0.2607], ["In", 0.5, 0.5, 0.2607], ["In", 0.75, 0.75, 0.2607], ["P", 0.125, 0.375, 0.2172], ["P", 0.375, 0.125, 0.2172], ["P", 0.125, 0.875, 0.2172], ["P", 0.375, 0.625, 0.2172], ["P", 0.625, 0.375, 0.2172], ["P", 0.875, 0.125, 0.2172], ["P", 0.625, 0.875, 0.2172], ["P", 0.875, 0.625, 0.2172], ["In", 0.0, 0.25, 0.1738], ["In", 0.25, 0.0, 0.1738], ["In", 0.0, 0.75, 0.1738], ["In", 0.25, 0.5, 0.1738], ["In", 0.5, 0.25, 0.1738], ["In", 0.75, 0.0, 0.1738], ["In", 0.5, 0.75, 0.1738], ["In", 0.75, 0.5, 0.1738], ["P", 0.125, 0.125, 0.1303], ["P", 0.375, 0.375, 0.1303], ["P", 0.125, 0.625, 0.1303], ["P", 0.375, 0.875, 0.1303], ["P", 0.625, 0.125, 0.1303], ["P", 0.875, 0.375, 0.1303], ["P", 0.625, 0.625, 0.1303], ["P", 0.875, 0.875, 0.1303], ["In", 0.9915, 0.0078, 0.0853], ["In", 0.2451, 0.25, 0.0855], ["In", 0.0062, 0.4932, 0.0845], ["In", 0.2517, 0.7481, 0.0882], ["In", 0.5015, 0.9976, 0.0877], ["In", 0.7542, 0.2462, 0.0851], ["In", 0.5052, 0.5006, 0.0865], ["In", 0.7507, 0.7475, 0.0862], ["P", 0.1127, 0.3544, 0.0364], ["P", 0.375, 0.1218, 0.0446], ["P", 0.1412, 0.896, 0.0489], ["P", 0.3756, 0.6241, 0.0438], ["P", 0.6407, 0.3842, 0.0423], ["P", 0.8597, 0.1157, 0.0346], ["P", 0.6113, 0.8621, 0.043], ["P", 0.8859, 0.6301, 0.0425], ["In", 0.9775, 0.2304, 0.9824], ["In", 0.2469, 0.0148, 0.9949], ["In", 0.0362, 0.7577, 0.0092], ["In", 0.2618, 0.4811, 0.0049], ["In", 0.5066, 0.2511, 0.0074], ["In", 0.7038, 0.9959, 0.9945], ["In", 0.4452, 0.7844, 0.9977], ["In", 0.7818, 0.4933, 0.9958], ["Ga", 0.9057, 0.4603, 0.9131], ["O", 0.3838, 0.8448, 0.888], ["Ga", 0.7993, 0.8804, 0.5209], ["Ga", 0.1919, 0.3608, 0.5359], ["O", 0.0146, 0.5705, 0.9181], ["Ga", 0.3752, 0.1193, 0.6126], ["Ga", 0.5231, 0.8123, 0.9153], ["O", 0.012, 0.5539, 0.8384], ["Ga", 0.6666, 0.6137, 0.5062], ["Ga", 0.7266, 0.8183, 0.6877], ["Ga", 0.2032, 0.9155, 0.636], ["O", 0.9352, 0.8441, 0.6399], ["O", 0.412, 0.6268, 0.8351], ["O", 0.0567, 0.7253, 0.5401], ["O", 0.1736, 0.0887, 0.4621], ["O", 0.663, 0.1506, 0.6835], ["O", 0.3309, 0.8193, 0.6441], ["Ga", 0.2751, 0.984, 0.4853], ["Ga", 0.4613, 0.4589, 0.527], ["O", 0.2977, 0.649, 0.7124], ["O", 0.4848, 0.6178, 0.6782], ["O", 0.5274, 0.6132, 0.534], ["Ga", 0.7982, 0.9175, 0.7613], ["Ga", 0.6167, 0.3455, 0.9087], ["Ga", 0.1613, 0.683, 0.7353], ["Ga", 0.2933, 0.3578, 0.7861], ["Ga", 0.9378, 0.3478, 0.6718], ["Ga", 0.1124, 0.8543, 0.7881], ["O", 0.5025, 0.6855, 0.95], ["O", 0.1795, 0.3424, 0.4848], ["O", 0.6684, 0.9807, 0.7818], ["Ga", 0.973, 0.5458, 0.7157], ["Ga", 0.0145, 0.0093, 0.9297], ["O", 0.3263, 0.2275, 0.7605], ["O", 0.357, 0.0817, 0.9465], ["O", 0.1637, 0.7233, 0.9008], ["O", 0.2565, 0.4914, 0.9402], ["O", 0.8728, 0.4959, 0.6739], ["O", 0.9266, 0.9725, 0.8848], ["O", 0.8385, 0.3075, 0.7167], ["Ga", 0.9917, 0.7668, 0.589], ["Ga", 0.3435, 0.6684, 0.6603], ["O", 0.5007, 0.4582, 0.6172], ["O", 0.755, 0.8546, 0.8471], ["O", 0.7848, 0.6396, 0.8111], ["O", 0.3083, 0.7402, 0.5391], ["Ga", 0.913, 0.879, 0.8433], ["O", 0.1274, 0.8517, 0.5937], ["O", 0.1018, 0.0942, 0.9685], ["Ga", 0.8863, 0.9661, 0.6069], ["Ga", 0.0249, 0.0869, 0.7965], ["O", 0.1515, 0.8655, 0.4847], ["O", 0.7412, 0.3164, 0.8757], ["O", 0.6915, 0.7959, 0.7447], ["Ga", 0.1383, 0.0864, 0.5699], ["O", 0.3904, 0.272, 0.6234], ["O", 0.4722, 0.7454, 0.7576], ["O", 0.8702, 0.8547, 0.5681], ["O", 0.793, 0.5348, 0.8801], ["O", 0.8454, 0.9082, 0.7085], ["Ga", 0.7582, 0.6935, 0.8621], ["Ga", 0.9991, 0.8743, 0.691], ["O", 0.7443, 0.7522, 0.4971], ["O", 0.3932, 0.3563, 0.978], ["O", 0.4957, 0.0289, 0.7356], ["O", 0.8821, 0.9825, 0.4894], ["O", 0.6786, 0.1477, 0.4643], ["O", 0.719, 0.6889, 0.6606], ["O", 0.9131, 0.9547, 0.7937], ["Ga", 0.5487, 0.4228, 0.7705], ["Ga", 0.74, 0.9668, 0.8869], ["O", 0.8886, 0.3901, 0.569], ["Ga", 0.4488, 0.7366, 0.5574], ["Ga", 0.7196, 0.6435, 0.7607], ["O", 0.5621, 0.2869, 0.744], ["O", 0.287, 0.8493, 0.9694], ["Ga", 0.4498, 0.6068, 0.7315], ["O", 0.5711, 0.3667, 0.5495], ["Ga", 0.4389, 0.962, 0.8556], ["O", 0.7527, 0.1965, 0.7765], ["Ga", 0.8494, 0.7857, 0.9402], ["O", 0.0111, 0.7663, 0.8226], ["O", 0.8667, 0.6289, 0.7441], ["O", 0.9574, 0.1955, 0.8287], ["O", 0.768, 0.6585, 0.9574], ["O", 0.3498, 0.0856, 0.8601], ["O", 0.3523, 0.8886, 0.45], ["O", 0.4015, 0.4752, 0.7613], ["Ga", 0.5109, 0.0642, 0.9356], ["O", 0.6789, 0.2864, 0.6085], ["O", 0.4496, 0.0219, 0.6458], ["Ga", 0.6772, 0.1122, 0.8139], ["Ga", 0.7791, 0.1061, 0.5009], ["Ga", 0.4266, 0.225, 0.8586], ["O", 0.8915, 0.3918, 0.9619], ["O", 0.6054, 0.1329, 0.9722], ["Ga", 0.083, 0.6003, 0.5102], ["Ga", 0.5749, 0.5886, 0.6335], ["O", 0.1236, 0.9507, 0.6783], ["O", 0.5688, 0.9729, 0.8878], ["Ga", 0.863, 0.3924, 0.5066], ["O", 0.4292, 0.4313, 0.4774], ["Ga", 0.1328, 0.4961, 0.6644], ["O", 0.2932, 0.2667, 0.8952], ["Ga", 0.2608, 0.1134, 0.9058], ["Ga", 0.7127, 0.4159, 0.5731], ["O", 0.6077, 0.5493, 0.7444], ["Ga", 0.7637, 0.4343, 0.8389], ["O", 0.6121, 0.4515, 0.8202], ["Ga", 0.4683, 0.492, 0.8459], ["O", 0.4964, 0.8888, 0.5717], ["Ga", 0.3526, 0.4258, 0.6125], ["O", 0.524, 0.1483, 0.815], ["Ga", 0.5282, 0.2854, 0.593], ["O", 0.059, 0.8092, 0.7382], ["Ga", 0.7029, 0.2395, 0.7265], ["Ga", 0.8235, 0.597, 0.6379], ["O", 0.6237, 0.7032, 0.8896], ["O", 0.0689, 0.5776, 0.7605], ["O", 0.2316, 0.7525, 0.7839], ["Ga", 0.7529, 0.1758, 0.6366], ["Ga", 0.2485, 0.8502, 0.9168], ["O", 0.058, 0.4106, 0.6279], ["O", 0.9677, 0.3508, 0.8809], ["O", 0.7522, 0.9129, 0.9382], ["O", 0.0565, 0.4074, 0.7035], ["Ga", 0.0039, 0.4869, 0.5856], ["Ga", 0.8791, 0.2068, 0.8773], ["O", 0.7409, 0.486, 0.5239], ["Ga", 0.6308, 0.6071, 0.9345], ["Ga", 0.5425, 0.8909, 0.7653], ["Ga", 0.9443, 0.2319, 0.5755], ["O", 0.1663, 0.984, 0.9053], ["O", 0.4836, 0.4392, 0.8968], ["O", 0.2709, 0.5321, 0.6406], ["Ga", 0.952, 0.6254, 0.794], ["Ga", 0.5328, 0.0172, 0.5407], ["O", 0.9416, 0.6224, 0.6033], ["O", 0.108, 0.2429, 0.5626], ["O", 0.8523, 0.2238, 0.5282], ["O", 0.145, 0.6314, 0.9901], ["Ga", 0.5548, 0.0354, 0.6849], ["O", 0.9776, 0.8571, 0.9592], ["O", 0.5948, 0.8876, 0.6712], ["O", 0.1217, 0.4969, 0.5512], ["O", 0.5276, 0.2147, 0.902], ["O", 0.4895, 0.1351, 0.5748], ["O", 0.7539, 0.1014, 0.8601], ["O", 0.7572, 0.0316, 0.6213], ["O", 0.8812, 0.4008, 0.8017], ["O", 0.9245, 0.1519, 0.9269], ["O", 0.1366, 0.9903, 0.8085], ["Ga", 0.1541, 0.6045, 0.9384], ["O", 0.2335, 0.0617, 0.6139], ["Ga", 0.0308, 0.6703, 0.8743], ["O", 0.6893, 0.9979, 0.5302], ["O", 0.4927, 0.708, 0.6104], ["O", 0.447, 0.8867, 0.8096], ["Ga", 0.1816, 0.8304, 0.5393], ["O", 0.8699, 0.3568, 0.4544], ["O", 0.4046, 0.3545, 0.8272], ["Ga", 0.0281, 0.3937, 0.8327], ["O", 0.5226, 0.9131, 0.9582], ["O", 0.1553, 0.365, 0.8068], ["O", 0.9994, 0.166, 0.7523], ["O", 0.6563, 0.4555, 0.9462], ["Ga", 0.8981, 0.2655, 0.7712], ["Ga", 0.4618, 0.166, 0.7641], ["O", 0.8964, 0.241, 0.6339], ["O", 0.1384, 0.6142, 0.4608], ["O", 0.7073, 0.537, 0.6078], ["Ga", 0.356, 0.379, 0.9266], ["Ga", 0.4834, 0.8666, 0.6278], ["O", 0.2252, 0.9944, 0.5391], ["O", 0.4415, 0.0338, 0.4974], ["O", 0.8939, 0.7434, 0.8882], ["O", 0.9845, 0.0734, 0.5838], ["O", 0.333, 0.4093, 0.5582], ["O", 0.0799, 0.633, 0.6845], ["Ga", 0.3774, 0.7411, 0.8027], ["O", 0.959, 0.5149, 0.4959], ["O", 0.6309, 0.6048, 0.454]]}, "definitions": "The barrier for holes is the channel's valence edge less the insulator's, and that for electrons is the insulator's conduction edge less the channel's. By our own rule, the glass's valence edge passes over one filled level for every 20 anions, which in oxides usually puts it 0.2 to 0.7 eV under the highest, and with nitrogen can put it further. Its conduction edge passes over up to as many empty levels that are spread over fewer than ten atoms.", "run_times": ["r²SCAN and HSE06 on the channel's crystal in our DFT code (8 atoms): 28 s on 16 vCPUs (AMD EPYC).", "melt, quench and vibrations of the glass with PET-MAD, 6 runs (125 atoms): 2,142 to 2,286 s each on 4 vCPUs (AMD EPYC).", "r²SCAN relaxation of the glass in our DFT code, 6 runs (125 atoms): 135 to 645 s each on 16 vCPUs (AMD EPYC, Intel Xeon).", "levels of the glass in our DFT code, once with HSE06 and twice with dielectric-dependent PBE0, 6 runs (125 atoms): 434 to 827 s each on 16 vCPUs (AMD EPYC).", "melt and quench of the insulator on the channel with PET-MAD, 10 runs (270 atoms): 1,239 to 1,712 s each on 16 vCPUs (AMD EPYC).", "r²SCAN relaxation of the stack in our DFT code, 10 runs (270 atoms): 209 to 577 s each on 16 vCPUs (AMD EPYC, Intel Xeon)."]}